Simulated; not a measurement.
{"formula": "BaNdInO4", "space_group": "P2_1/c", "property": "band gap", "method": {"name": "HSE06, without phonons or spin–orbit coupling", "program": "our DFT code"}, "notes": ["Real 4f levels can lie within the gap, and absorb light below it.", "The gap with spin–orbit coupling isn't calculated, since our PAW files with 4f electrons in the core are only scalar-relativistic.", "Spin–orbit coupling, which is left out, may narrow this gap.", "Coordinates of k are in the reciprocal axes of the conventional cell.", "The remaining notes are on the crystal's structure and ground state.", "Nd is calculated as trivalent, with its 4f electrons held in the core, so their moment and levels are left out. Its PAW file is pslibrary's, regenerated with an added f projector that was set by agreement with VASP."], "values": {"band_gap_eV": 4.18, "gap_type": "indirect", "valence_top_at": "zone-boundary point k = (0.5, 0, 0)", "conduction_bottom_at": "Γ", "least_direct_gap_eV": 4.25, "least_direct_gap_at": "Γ", "band_gap_with_spin_orbit_eV": null}, "structure": {"cell": {"a": 9.132, "b": 6.081, "c": 8.291, "beta": 103.38}, "sites": [["Ba", "4e", 0.1465, 0.2486, 0.0288], ["Nd", "4e", 0.4525, 0.7475, 0.6068], ["In", "4e", 0.1678, 0.7443, 0.2938], ["O", "4e", 0.0141, 0.0137, 0.2273], ["O", "4e", 0.1819, 0.6928, 0.0475], ["O", "4e", 0.3492, 0.0075, 0.8753], ["O", "4e", 0.3865, 0.5471, 0.831]], "relaxed_in": "r²SCAN", "starting_structure": "a measured one from the Crystallography Open Database"}, "ground_state": {"method": "r²SCAN", "program": "our DFT code", "energy_above_hull_meV_per_atom": 0, "band_gap_eV": 3.37, "magnetic_order_without_4f_moments": "none"}, "notes_on_the_results": {"on_the_method": {"known_error": "In our tests on crystals other than halides to which it gave 4 to 6 eV, HSE06 missed 14 measured band gaps by 0.4 eV on average, nearly always too narrow, and 28 edges of absorption by as much, either way."}}, "run_times": {"this_property": ["Our DFT code, HSE06 single point with band energies (28 atoms, 12 k-points, bands at 7 k-points): 4.3 min on 16 vCPUs (AMD EPYC)."]}}